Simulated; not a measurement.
{"formula": "Ti3V3Pd2", "space_group": "R32", "property": "relaxed structure and formation energy", "method": {"name": "r²SCAN", "program": "dft", "known_error": "On magnetic metals in our tests, it missed measured formation enthalpies by 0.08 eV per atom and volumes by 2% on average. Its competing phases and elements may have used any of our builds. Put on one zero, their energies agreed within 0.13 meV per atom in nine of ten, but about one magnetic run in fifty ended in another state."}, "notes": ["A learned potential took the relaxation's first steps, and DFT finished it. No distortion of lower symmetry was looked for, except any that an order of spins or orbitals brings, so the crystal may be unstable against one.", "The hull is built from a list of measured and predicted phases of these elements, in the same method. Most of those were relaxed by a learned potential and then loosely by DFT, which in a few left the potential's cell as it was.", "In our tests the cohesive energies of 22 transition metals missed by 0.4 eV per atom on average, and a compound carries its elements' errors in proportion.", "The states at the Fermi level are averaged over about 0.1 eV.", "The formation energy is relative to ω-Ti (lower in r²SCAN than its usual form), bcc V and fcc Pd (ferromagnetic in r²SCAN, unlike the real metal; the moments lower that metal by about 10 meV per Pd atom).", "Our list of phases has no other structure of this formula, so none was compared."], "caution": "Some of these results are doubtful; see the notes after them.", "values": {"formation_energy_eV_per_atom": -0.271, "energy_above_hull_meV_per_atom": 51, "cohesive_energy_eV_per_atom": 4.8, "band_gap_eV": 0.0, "states_at_fermi_level_per_eV_per_atom": 0.92, "unenhanced_sommerfeld_coefficient_mJ_per_K2_per_mol_of_atoms": 2.18, "density_g_per_cm3": 7.02, "volume_Å3_per_atom": 15.05, "magnetic_order": "antiferromagnetic", "kind_of_order_is_decided_in_this_method": true, "net_moment_μB_per_formula_unit": 0.0, "dimensions_of_bonding": 3, "is_polar": false, "nearest_neighbours_Å": {"Ti–V": 2.47, "Ti–Pd": 2.75}, "neighbours": {"Ti": "6 V (2 at 2.47, 2 at 2.98 and 2 at 3.07 Å), 4 Pd at 2.75 Å and 4 Ti (2 at 3.00 and 2 at 3.09 Å)", "V": "6 Ti (2 at 2.47, 2 at 2.98 and 2 at 3.07 Å), 4 Pd (2 at 2.76 and 2 at 2.78 Å) and 4 V (2 at 2.95 and 2 at 3.04 Å)", "Pd": "6 Ti at 2.75 Å and 6 V (3 at 2.76 and 3 at 2.78 Å) [icosahedron]"}, "lowest_mixture_of_other_formulas": [{"formula": "Ti2V2Pd", "space_group": "I4/mmm", "share_of_atoms": 0.812, "formation_energy_eV_per_atom": -0.288, "structure_is_by_analogy": true}, {"formula": "Ti3Pd5", "space_group": "P4/mmm", "share_of_atoms": 0.134, "formation_energy_eV_per_atom": -0.63, "structure_is_from": "the Materials Project"}, {"formula": "V13Pd", "space_group": "P-1", "share_of_atoms": 0.054, "formation_energy_eV_per_atom": -0.068, "structure_is_from": "our own calculations"}], "energy_above_that_mixture_meV_per_atom": 51}, "structure": {"cell": {"a": 6.989, "c": 8.537}, "sites": [["Ti", "9d", 0.7446, 0, 0], ["V", "9e", 0.2439, 0, 0.5], ["Pd", "6c", 0, 0, 0.2458]], "relaxed_in": "r²SCAN", "before_relaxation": {"source": "a calculated one from the Open Quantum Materials Database", "space_group": "R32", "cell": {"a": 6.927, "c": 8.502}, "sites": [["Ti", "9d", 0.7478, 0, 0], ["V", "9e", 0.2475, 0, 0.5], ["Pd", "6c", 0, 0, 0.2506]]}}, "notes_on_the_results": {"notes": ["Only some starts reach its moments, and DFT often gives such a metal moments that the real one lacks, so this one's may not be real."]}, "run_times": {"relaxation_and_ground_state": ["The learned potential PET-OMat, first guess at the structure, which DFT may not use (8 atoms): 11 s on 4 vCPUs (Intel Xeon).", "r²SCAN single point, 10 runs: from 10 s (8 atoms, 250 k-points, light settings) to 40 s (16 atoms, 5×5×5 k-mesh, spin-polarised, light settings) on 4 vCPUs (AMD EPYC), summing to 3.5 min.", "r²SCAN single point, 4 runs (16 atoms, spin-polarised): from 36 s (7×7×7 k-mesh) to 52 s (200 k-points, light settings) on 16 vCPUs (AMD EPYC), summing to 2.9 min.", "r²SCAN relaxation, 4 runs: from 9 s (8 atoms, 500 k-points, 5 steps) to 52 s (16 atoms, 160 k-points, spin-polarised, 6 steps) on 16 vCPUs (AMD EPYC), summing to 1.8 min.", "r²SCAN single point with band energies (16 atoms, 7×7×7 k-mesh, bands at 111 k-points, spin-polarised): 55 s on 16 vCPUs (AMD EPYC).", "Together these used 1.7 vCPU-hours."]}}